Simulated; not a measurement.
{"step": "Ru(C2H5)Cp(CO)2* → Ru(C2H5)Cp(CO)* + CO*", "covered_by": "H*, 16 in the cell, or 10.1 a nm²", "abbreviations": {"Cp": "cyclopentadienyl, C5H5"}, "face": "Ru(0001)", "about": "Part of a network of reactions for the thermal atomic layer deposition of Ru on itself. The slab was cut from the crystal at rev-vdW-DF2's lattice (a = 2.711, c = 4.276 Å), and is 6.4 Å thick, with its lowest 50% of atoms held. In rev-vdW-DF2's tests of this slab with Cl, CO and an adatom, a finer k-mesh than the energies' moved an energy of adsorption by up to 0.01 eV (0.5%), a wider cell (where the site was the same) by 0.01 eV (0.6%), and more held layers by 0.07 eV (3.3%), where the percentages are of those energies' mean size.", "method": "Plane-wave PAW DFT in our DFT code. rev-vdW-DF2 made the structures and vibrations, from starts that learned potentials proposed, and r²SCAN+rVV10, optB88-vdW and RPBE are single points on those structures. optB88-vdW is close kin to rev-vdW-DF2, so their agreement shows little. RPBE has no dispersion, so it binds large fragments too weakly, to the slab and to each other. A star marks what is adsorbed. Energies are electronic, with no zero-point energy unless they say so. PET-MAD ran with D3 dispersion. The slab is Ru100, with its lowest 50 atoms held, in a cell of 1.59 nm² by 25 Å, with a dipole correction. Its k-mesh is 2×2 shifted for structures and 3×3 shifted for energies, which are extrapolated from a Gaussian smearing of 0.2 eV. Each energy had a search for lower electronic states. rev-vdW-DF2's also tested for a magnet, and the other methods have spin only where it found one. In a bond or a structure the slab's atoms are marked (s) and the layer's (l), and z is from the slab's highest atom under the layer alone. Atoms count as bonded within 1.22 times the sum of their covalent radii plus 0.1 Å, and hollows of different stacking aren't told apart. Wavenumbers are with the slab held still, so by the reduced mass the stretch of a bond to one of its atoms is too low, by up to about half where that atom is much the lighter. The layer is held still too, so the stretch of a heavy atom's bond to one of its light atoms can be several times too low. The layer's copies are spectators, and whatever the equation names is added to them. Every structure has that same count, which stay whole on the slab but are arranged anew, and its energy is taken against the layer alone, as its own search arranged it, which needn't be the lowest way. What is added can squeeze the spectators into the rest of a small cell, which can cost more than on a wide face at this coverage. Only a metal atom that is added, bare or in a complex, may bond to spectators, and not if one of its ligands is their like. Any other bond to one counts as another species, and so as another step. Whether such a layer would form, or last at a process's temperature, isn't tested here. Each reactant and product is at its lowest found, in a cell of its own with the whole layer. But Ru(C2H5)Cp(CO)2* was sought by landing the free molecule, so a lower form may lie behind a barrier. A path may pass through such a form, and the values still count from the given one.", "the_layer_alone_in_rev-vdW-DF2": {"copies_by_their_bonds": {"H to 3 Ru": 16}}, "search": "The learned potential PET-MAD began 18 scans and 40 guesses with the bonds half made, tried tops in 64 further arrangements of the spectators, and refined the lowest. DFT tried 3 of its lowest paths, and a lower one may exist. Moves between sites, of the spectators too, are taken to be faster than the step.", "known_errors": ["Against 15 barriers of small molecules on Ru, Rh, Ir and NiAl, derived from measurements (three are those of functionals that match molecular beams, one of them RPBE), the mean absolute error was 0.41 eV (46% of the mean size) in rev-vdW-DF2, 0.50 (55%) in r²SCAN+rVV10, 0.35 (39%) in optB88-vdW and 0.16 (18%) in RPBE. On average rev-vdW-DF2 put the 7 from the gas 0.56 eV (77%) too low, the 5 splittings on the surface 0.29 eV (31%) too low and the 3 recombinations 0.28 eV (22%) too high. In rev-vdW-DF2, 29 differences between them of over 0.2 eV (0.87 on average) were 58% off, and 86% had the right sign. So rev-vdW-DF2 missed our pass mark (0.2 eV and 25%, with differences under 50% off and 85% right in sign). RPBE met it. Trends between faces are barely tested. No measured case had a halogen, a precursor or a large ligand, or was on Mo or a silicide.", "In all 26 whole reactions that were checked against tabulated enthalpies (of metal halides, carbonyls and RuO₄), all four methods put the way from the gaseous precursor to the film too far uphill, by a mean 1.6 to 1.9 eV a molecule (47% to 57% of the mean size). Their spread doesn't show this error, and how it's shared among the steps is unknown.", "That check is of clean faces. Among spectators only two values were checked, water's binding among O on Ru and CO's barrier to burning among O on Rh (with 0.44 of a layer, against the measured 0.5), and the mean absolute error was 0.18 eV (20% of the mean size) in rev-vdW-DF2, 0.33 (37%) in r²SCAN+rVV10, 0.18 (21%) in optB88-vdW and 0.27 (30%) in RPBE. These are too few for a pass.", "A lower arrangement may exist. A fragment that is no step's reactant has seldom had such a start.", "Of 161 random states and tops on covered faces, a search twice as long from another seed found one lower by over 0.1 eV for 29 (18%), by 1.12 eV at most, and only a higher one for 25. It found one for 1 of the 2 that had none.", "In 14 random cases with no spin in the narrower cells, VASP's r²SCAN+rVV10 gave the saddles' heights over their two ends within 0.008 eV of this program's on average (1.0% of their mean size), and 0.04 eV at worst."], "outcome": "The top is a saddle that was converged on DFT's forces, with a negative curvature along its mode. DFT relaxations from its two sides gave the structures before and after it. Those could stop at 0.05 eV/Å, so either may be a shelf and no true minimum.", "top_above_the_reactants_eV": {"covered": {"rev-vdW-DF2": 0.14, "r²SCAN+rVV10": 0.15, "optB88-vdW": 0.15, "RPBE": 0.14, "range": "0.01 eV, 7% of their mean size (0.01 eV without RPBE)"}, "clean": {"rev-vdW-DF2": 0.13, "r²SCAN+rVV10": 0.14, "optB88-vdW": 0.05, "RPBE": 0.06}}, "top_above_the_free_molecule_eV": {"covered": {"rev-vdW-DF2": -2.32, "r²SCAN+rVV10": -2.76, "optB88-vdW": -2.23, "RPBE": 0.17, "range": "2.93 eV, 157% of their mean size (0.53 eV without RPBE)", "signs": "differ, but only by RPBE's"}, "clean": {"rev-vdW-DF2": -2.68, "r²SCAN+rVV10": -3.17, "optB88-vdW": -2.59, "RPBE": -0.29}}, "rise_of_the_top_from_the_clean_face_eV": {"rev-vdW-DF2": 0.36, "r²SCAN+rVV10": 0.4, "optB88-vdW": 0.36, "RPBE": 0.46, "range": "0.10 eV, 25% of their mean size (0.04 eV without RPBE)", "signs": "agree"}, "entrance": "PET-MAD pressed the molecule through the layer onto the slab and lifted it off in several ways, and DFT relaxed only the highest point of the lowest one or two, with the height of its centre held and springs that keep its bonds from stretching far, which can raise it. A point whose layer then moved by over 0.8 Å is passed over, so the easiest way in may be lower. It lay 3.1 Å from the slab, and at -0.30 eV against the free molecule in rev-vdW-DF2. So no clear barrier over the gas was seen, but the potential may hide one further in.", "rates": {"about": "By transition-state theory, at kT/h over the highest in free energy of the top and the two sides, with no tunnelling, diffusion or count of equivalent paths. Where two fragments meet, a constant is per site, and is to be multiplied by both coverages. The adsorbate's atoms vibrate harmonically on a rigid slab, with imaginary modes and those under 50 cm⁻¹ raised to that, which understates the entropy of what is loosely bound. They leave out the layer's own vibrations and the entropy of its arrangements. The products apart have no energy here, so no rise to them is counted.", "°C": [200, 300, 400], "forward": {"rev-vdW-DF2_zero_point_change_to_the_top_eV": -0.01, "rev-vdW-DF2_prefactor_over_the_top_at_300_°C_per_s": "2.6e+12", "log10_rate_constant_per_s": {"rev-vdW-DF2": [11.0, 11.3, 11.5], "r²SCAN+rVV10": [10.9, 11.2, 11.4], "optB88-vdW": [10.9, 11.2, 11.4], "RPBE": [11.1, 11.3, 11.5], "range": [0.2, 0.1, 0.1], "range_without_RPBE": [0.1, 0.1, 0.1]}}, "from_the_gas": {"about": "Of an ideal gas that is trapped at every collision, and then either leaves or takes this step, on 15 sites a nm². It assumes a free way to where the path begins, which may be a ready hole in the layer, so the real chance may be orders of magnitude lower.", "collisions_per_site_and_s_at_10_Pa": [5100.0, 4600.0, 4300.0], "log10_chance_per_collision_if_the_way_in_is_free": {"rev-vdW-DF2": [0.0, 0.0, 0.0], "r²SCAN+rVV10": [0.0, 0.0, 0.0], "optB88-vdW": [0.0, 0.0, 0.0], "RPBE": [-8.5, -8.1, -7.8], "range": [8.5, 8.1, 7.8], "range_without_RPBE": [0.0, 0.0, 0.0]}}}, "in_rev-vdW-DF2": {"apart": {"Ru(C2H5)Cp(CO)2*": "Ru to 3 Ru; C to 3 Ru; O to 1 Ru; C to 1 Ru"}, "along_the_path": {"before": {"eV_against_the_top_on_the_structures_mesh": -0.07, "parting_Ru1–C21_Å": 2.07, "bonded": "Ru to 2 Ru; C to 3 Ru; O to 1 Ru; C to 1 Ru"}, "top": {"eV_against_the_top_on_the_structures_mesh": 0.0, "parting_Ru1–C21_Å": 2.48, "bonded": "Ru to 3 Ru; C to 3 Ru; O to 1 Ru; C to 1 Ru"}, "after": {"eV_against_the_top_on_the_structures_mesh": -0.4, "parting_Ru1–C21_Å": 3.26, "bonded": "Ru to 3 Ru; H to 1 Ru; C to 3 Ru (×2); O to 1 Ru"}}, "at_the_top": {"bonds_to_the_slab_Å": {"Ru1–Ru(s)": [2.75, 2.77, 2.97], "C19–Ru(s)": [2.08, 2.29, 2.34], "O20–Ru(s)": [2.17], "C21–Ru(s)": [1.9]}, "own_bonds_Å": {"Ru1–C2": 2.21, "C2–C5": 1.51, "Ru1–C9": 2.27, "Ru1–C11": 2.34, "C9–C11": 1.42, "Ru1–C13": 2.31, "C11–C13": 1.42, "Ru1–C15": 2.22, "C13–C15": 1.43, "Ru1–C17": 2.22, "C9–C17": 1.43, "C15–C17": 1.43, "Ru1–C19": 1.98, "C19–O20": 1.25, "Ru1–C21": 2.48, "C21–O22": 1.19}, "bader_charge_e": -0.59, "bader_charges_e": {"Ru1": 0.63, "C2": -0.14, "C5": 0.03, "C9": -0.08, "C11": -0.08, "C13": -0.1, "C15": -0.08, "C17": -0.09, "C19": 0.41, "O20": -1.07, "C21": 0.69, "O22": -1.12}, "work_function_eV": {"the_layer_alone": 5.28, "with_it": 4.5}, "wavenumbers_cm-1": "119i 54 57 65 69 106 127 138 149 162 170 222 230 257 278 302 308 324 344 372 382 410 428 440 535 563 571 655 802 815 815 822 857 888 917 920 941 992 1001 1011 1044 1049 1111 1128 1198 1244 1343 1346 1354 1380 1399 1406 1413 1431 1436 1765 2762 2913 2970 2992 3010 3129 3141 3147 3158 3169", "to_the_nearest_spectators_Å": ["H16–H(l) 2.27", "H14–H(l) 2.53", "H4–H(l) 2.57"], "structure_Å": "Ru1 0.00 0.00 2.41; C2 -1.35 -1.63 3.04; H3 -2.15 -1.14 3.63; H4 -1.84 -2.01 2.12; C5 -0.72 -2.78 3.80; H6 0.13 -3.22 3.27; H7 -1.47 -3.58 3.95; H8 -0.38 -2.48 4.80; C9 -0.30 0.52 4.59; H10 -1.11 0.10 5.18; C11 -0.35 1.77 3.90; H12 -1.20 2.43 3.85; C13 0.90 1.96 3.25; H14 1.19 2.82 2.65; C15 1.72 0.82 3.54; H16 2.74 0.65 3.18; C17 0.99 -0.07 4.39; H18 1.36 -1.00 4.80; C19 1.30 -1.25 1.59; O20 2.33 -1.80 2.06; C21 -2.27 0.75 1.75; O22 -3.01 0.96 2.65; Ru(s) 0.00 -1.86 0.09; Ru(s) -1.39 0.48 0.09; Ru(s) 1.31 0.48 0.02; Ru(s) 2.75 -1.91 -0.06; H(l) 2.73 1.26 1.00; H(l) -0.02 4.36 1.05; H(l) -4.08 -2.65 1.05"}}, "run_times": ["a search for a fragment's layers with the learned potential PET-MAD (138 atoms): 2,236 s on 16 vCPUs (AMD EPYC).", "anneals by molecular dynamics, and relaxations with a learned potential, and not DFT (116 atoms): 110 s on one shared H100.", "relaxations with a learned potential, and not DFT (116 atoms): 1 s on one shared H100.", "rev-vdW-DF2 relaxation of a slab in our DFT code, 5 runs (116 atoms): 65 to 102 s each on 16 vCPUs (AMD EPYC).", "rev-vdW-DF2 single point on a slab in our DFT code, with a search for lower electronic states, 4 runs (116 to 138 atoms): 39 to 3,299 s each on 16 vCPUs (AMD EPYC, Intel Xeon).", "a search for a fragment's poses with the learned potential PET-MAD (122 atoms): 853 s on 16 vCPUs (AMD EPYC).", "a search for a step's saddles with the learned potential PET-MAD, 2 runs (122 to 138 atoms): 1,412 to 1,499 s each on 16 vCPUs (AMD EPYC).", "a search for a fragment's poses among spectators with the learned potential PET-MAD (138 atoms): 1,581 s on 16 vCPUs (AMD EPYC).", "rev-vdW-DF2 search for a saddle and its ends in our DFT code, with the learned potential PET-MAD choosing the steps (138 atoms): 2,153 s on 16 vCPUs (Intel Xeon).", "r²SCAN+rVV10 single point on a slab in our DFT code, with a search for lower electronic states, 2 runs (116 to 138 atoms): 365 to 438 s each on 16 vCPUs (AMD EPYC).", "optB88-vdW single point on a slab in our DFT code, with a search for lower electronic states, 2 runs (116 to 138 atoms): 90 to 172 s each on 16 vCPUs (AMD EPYC, Intel Xeon).", "RPBE single point on a slab in our DFT code, with a search for lower electronic states, 2 runs (116 to 138 atoms): 61 to 100 s each on 16 vCPUs (AMD EPYC).", "rev-vdW-DF2 force constants of an adsorbate by finite differences in our DFT code, 4 runs (138 atoms): 1,525 to 3,304 s each on 16 vCPUs (Intel Xeon)."]}